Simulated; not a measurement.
{"formula": "Ti2Au3Zn", "space_group": "P-3m1", "property": "Bader charges", "method": {"name": "r²SCAN, with Bader's analysis of the density", "program": "our DFT code", "known_error": "In our tests on over 100 crystals, our DFT code's and VASP's mean charges of an element differed by 0.01 e in the median, and by about 0.3 e at most, in perchlorates, where our DFT code's match a calculation with all the electrons."}, "notes": ["Sites are numbered by element in the order of the structure's list, and are given only where an element's atoms differ by 0.05 e or more.", "A Bader charge is not an oxidation state: in a salt it's usually smaller, and in an alloy it also counts how the atoms share the space.", "Our own script averages the atoms' charges, and gives any maximum of the density on a bond between two like atoms of a non-metal or metalloid to those atoms.", "Electrons between the atoms, as in an electride, count as an atom's unless the density has a maximum there.", "The values leave out spin–orbit coupling.", "The remaining notes are on the crystal's structure and ground state.", "r²SCAN can give a metal moments that are too large, or that the real one lacks, and can choose the wrong order."], "caution": "The crystal's structure or ground state is in some doubt; see the notes after the results.", "values": {"mean_charges_e": {"Ti": 1.44, "Au": -1.12, "Zn": 0.49}, "charges_of_unlike_sites_e": {"Ti1": 1.3, "Ti2": 1.54, "Ti3": 1.46, "Au1": -0.97, "Au2": -1.01, "Au3": -1.39}, "mean_basin_volumes_Å3": {"Ti": 10.6, "Au": 22.1, "Zn": 11.9}}, "structure": {"cell": {"a": 4.547, "c": 11.109}, "sites": [["Ti", "1a", 0, 0, 0], ["Ti", "1b", 0, 0, 0.5], ["Ti", "2d", "1/3", "2/3", 0.1447], ["Au", "2c", 0, 0, 0.2523], ["Au", "2d", "1/3", "2/3", 0.4017], ["Au", "2d", "1/3", "2/3", 0.8862], ["Zn", "2d", "1/3", "2/3", 0.6458]], "relaxed_in": "r²SCAN", "starting_structure": "a calculated one from the Alexandria database"}, "ground_state": {"method": "r²SCAN", "program": "our DFT code", "energy_above_hull_meV_per_atom": 67, "magnetic_order": "ferromagnetic"}, "notes_on_the_results": {"notes": ["The remaining notes are on the crystal's structure and ground state.", "The crystal's relaxation moved far from the starting structure."]}, "run_times": {"this_property": ["Our DFT code, r²SCAN single point with Bader charges (12 atoms, 576 k-points, spin-polarised): 79 s on 16 vCPUs (Intel Xeon)."]}}